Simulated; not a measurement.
{"formula": "Sr4FeMoO8", "space_group": "C2/m", "property": "band gap", "method": {"name": "HSE06, without phonons or spin–orbit coupling", "program": "dft", "known_error": "In our tests on 44 magnetic insulators of 3d metals, HSE06 missed the measured gap, mostly an edge of absorption, by 0.7 eV on average, and was usually too wide."}, "notes": ["Those differ slightly, which adds to the error of any difference between the runs, and can by itself fail a check.", "Whether the gap is direct is judged in the zone of the magnetic cell, which is twice as large as the crystal's primitive cell and folds its bands.", "An atomic sphere holds only a third to three quarters of a 4d or 5d ion's spin.", "The remaining notes are on the crystal's structure and ground state.", "The gap in r²SCAN+U may be too narrow, but a U on Mo or W can also open a gap in a crystal that is really a metal.", "r²SCAN+U can choose the wrong magnetic order, or give one to a crystal that really has none.", "With a U, an order of the d orbitals can distort a crystal far more than it really does."], "caution": "Some of these results are doubtful; see the notes after them.", "values": {"band_gap_eV": 1.19, "gap_type": "direct", "least_direct_gap_eV": 1.19, "sizes_of_the_largest_moments_within_atomic_spheres_μB": {"Fe": 3.99, "Mo": 0.46, "O": 0.12}}, "structure": {"cell": {"a": 5.536, "b": 12.728, "c": 5.537, "beta": 90.97}, "sites": [["Sr", "4g", 0, 0.3519, 0], ["Sr", "4h", 0, 0.1462, 0.5], ["Fe", "2a", 0, 0, 0], ["Mo", "2d", 0, 0.5, 0.5], ["O", "4g", 0, 0.1615, 0], ["O", "4h", 0, 0.3397, 0.5], ["O", "4i", 0.2458, 0, 0.7454], ["O", "4i", 0.2613, 0, 0.2546]], "relaxed_in": "r²SCAN+U (U = 2.5 eV on Fe and 2.7 eV on Mo)", "starting_structure": "a calculated one from the Materials Project"}, "ground_state": {"method": "r²SCAN+U", "program": "dft", "energy_above_hull_meV_per_atom": 0, "band_gap_eV": 0.87, "magnetic_order": "antiferromagnetic"}, "notes_on_the_results": {"notes": ["HSE06 can hold up moments and open a false gap in a compound of a 4d or 5d metal that is really a metal, as many ruthenates and molybdates are.", "The remaining notes are on the crystal's structure and ground state.", "The crystal's relaxation began in space group Cmmm with 14 atoms in the primitive cell, and didn't keep that symmetry."]}, "run_times": {"this_property": ["HSE06 single point with band energies (28 atoms, 18 k-points, bands at 7 k-points, spin-polarised): 1.8 min on 16 vCPUs (AMD EPYC).", "PBEsol+U single point, 2 runs (28 atoms, 12 k-points, spin-polarised): 14 to 23 s each on 4 vCPUs (AMD EPYC).", "PBEsol+U search for the lowest filling of the orbitals (28 atoms, 12 k-points, spin-polarised, light settings): 5.6 min on 4 vCPUs (AMD EPYC).", "HSE06 single point with band energies (28 atoms, 18 k-points, bands at 7 k-points, spin-polarised): 8.0 min on 16 vCPUs (AMD EPYC).", "Together these used 3.0 vCPU-hours."]}}